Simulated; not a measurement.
{"formula": "Cd2PAt", "space_group": "I-42d", "property": "orbital make-up of the electronic states", "method": {"name": "r²SCAN+rVV10, with Löwdin's projections of the states", "program": "our DFT code", "known_error": "In our tests on 61 crystals, our DFT code and VASP agreed within 0.05 eV on a centre and 1 point on a share nine times in ten, but another choice of orbitals often changes a share by 10 to 60% of itself, and typically moves a centre by 0.1 eV, or by 0.3 for an early metal's d and 0.7 for a metal's p."}, "notes": ["Our DFT code projects the states on free atoms' orbitals, made orthogonal by Löwdin's method, and our own script averages over energy, so counts and shares are approximate.", "A shell's centre is the mean energy of the middle 80% of its filled states, over all its element's atoms, and its marks are the means around their 10% and 90% points. Its count includes its share of the bonds, so a formally empty shell has one too.", "In our tests against measurement (in arXiv:1505.05245 and arXiv:2007.11150), r²SCAN put the d states of Zn and Cd 1.6 to 3.2 eV too high.", "Energies are from the valence-band top, and states are counted down to −17 eV. A shell may have gaps between its marks, so its centre is a mean and needn't be a level. Weight in a distant band can pull a mark far out, and the centre too.", "The shares of the highest filled and the lowest empty state are means over any states that are degenerate with them. Those within 0.3 eV can differ, since a flatter band nearby can outweigh that state.", "These states are calculated without spin–orbit coupling, which would split At 6p, and could mix or swap the make-up of the band edges.", "The remaining notes are on the crystal's structure and ground state.", "Nearly all the compounds of At from which the hull is built are copies of like elements' compounds, so a missing competing phase is likelier than usual.", "Spin–orbit coupling, left out unless a result names it, is strong in At. In our r²SCAN tests it raised four astatides' formation energies by 0.2 eV per At atom, lowered KAtF₄'s by as much, and narrowed the astatides' gaps by up to 0.9 eV.", "The ground state's two gaps alone don't show whether spin–orbit coupling has inverted the bands.", "The gap in r²SCAN+rVV10 is typically 20 to 30% too narrow, by our tests.", "With spin–orbit coupling a gap in r²SCAN+rVV10 is usually too narrow, unless the bands are inverted, so it needn't be nearer the real one than the gap without."], "caution": "Some of these results are doubtful; see the notes after them.", "values": {"filled_shells": {"Cd 4d": {"electrons_per_atom": 10.0, "centre_eV": -8.13, "lower_mark_eV": -8.5, "upper_mark_eV": -7.7}, "P 3p": {"electrons_per_atom": 4.6, "centre_eV": -1.67, "lower_mark_eV": -4.9, "upper_mark_eV": -0.4}, "At 6p": {"electrons_per_atom": 5.6, "centre_eV": -2.29, "lower_mark_eV": -3.9, "upper_mark_eV": -0.9}}, "shares_within_0.3_eV_of_the_valence_band_top_percent": {"P 3p": 61, "At 6p": 28, "Cd 4d": 4, "the rest": 6}, "shares_within_0.3_eV_of_the_conduction_band_bottom_percent": {"P 3p": 6, "At 6p": 4, "Cd 4d": 1, "the rest": 89}, "shares_of_the_highest_filled_state_percent": {"P 3p": 57, "At 6p": 33, "Cd 4d": 5, "the rest": 5}, "shares_of_the_lowest_empty_state_percent": {"Cd 4d": 1, "the rest": 99}}, "structure": {"cell": {"a": 6.437, "c": 12.591}, "sites": [["Cd", "8d", 0.1569, 0.25, 0.125], ["P", "4a", 0, 0, 0], ["At", "4b", 0, 0, 0.5]], "relaxed_in": "r²SCAN+rVV10", "starting_structure": "a guess, made by putting other elements into another crystal's structure, with its cell estimated from like compounds, by learned potentials and a fit to DFT's volumes"}, "ground_state": {"method": "r²SCAN+rVV10", "program": "our DFT code", "energy_above_hull_meV_per_atom": 3, "magnetic_order": "none"}, "notes_on_the_results": {"notes": ["At the conduction-band bottom the band is so light that few k-points lie near it, so the shares within 0.3 eV of it may be off by 10 points.", "The rest of the states lies in shells that aren't named, such as most elements' outer s, or in no orbital, as between the atoms. At the conduction-band bottom it is so large that the named shells are a poor description. Most metals' empty p shells aren't projected on, so their neighbours' counts and shares take in part of that weight."]}, "run_times": {"this_property": ["Our DFT code, r²SCAN+rVV10 single point with density of states (8 atoms, 5×5×5 k-mesh, 10×10×10 k-mesh for the density of states): 43 s on 16 vCPUs (Intel Xeon)."]}}